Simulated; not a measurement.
{"series": "Al(C2H5)2Br* → Al(C2H5)Br* + C2H5*, on the clean faces of conductors", "what_changes": "the face", "about": "These values are gathered from the members' own records, and the series may have further members that aren't given here. A pair of members is compared in the methods that have both. The methods disagree on it if two put it in opposite orders, each by more than any stated margin, and it's otherwise too close to tell if one is within that margin. Signs are counted likewise. A percentage is null where the mean size is within the margin. Agreement between methods doesn't show that they're right.", "quantities": [{"quantity": "the reaction's energy, in eV", "methods_and_checks": ["Plane-wave PAW DFT. rev-vdW-DF2 made the structures and vibrations, from starts that learned potentials proposed, and r²SCAN+rVV10, optB88-vdW and RPBE are single points on those structures. optB88-vdW is close kin to rev-vdW-DF2, so their agreement shows little, and RPBE has no dispersion, so it binds large fragments too weakly. A star marks what is adsorbed. Each fragment is alone in its cell on a clean face, where a film that grows is crowded and rough. Energies are electronic, with no zero-point energy unless they say so. Against 9 binding energies of H, O and small molecules on Ru, Rh and Ir, derived from measurements, the mean absolute error was 0.33 eV (29% of the mean size) in rev-vdW-DF2, 0.49 (43%) in r²SCAN+rVV10, 0.33 (29%) in optB88-vdW and 0.29 (25%) in RPBE. In rev-vdW-DF2, all of them were too strong. RPBE's error is mostly that of NH₃ and two alkanes, which it binds too weakly or not at all. In rev-vdW-DF2, 7 differences between them of over 0.2 eV (0.61 on average) were 25% off, and 100% had the right sign. So rev-vdW-DF2 missed our pass mark (0.2 eV and 25%, with differences under 50% off and 85% right in sign). Trends between faces are barely tested. No measured case had a halogen, a precursor or a large ligand, or was on Mo or a compound. In all 26 whole reactions that were checked against tabulated enthalpies (of metal halides, carbonyls and RuO₄), all four methods put the way from the gaseous precursor to the film too far uphill, by a mean 1.6 to 1.9 eV a molecule (47% to 57% of the mean size). Their spread doesn't show this error, and how it's shared among the steps is unknown."], "members": [{"member": "Al₃Sc(111)", "rev-vdW-DF2": -0.09, "r²SCAN+rVV10": -0.2, "optB88-vdW": -0.01, "RPBE": -0.12}, {"member": "Al₃Ta(110)", "rev-vdW-DF2": 0.23, "r²SCAN+rVV10": 0.33, "optB88-vdW": 0.22, "RPBE": 0.0}, {"member": "D0₂₃-ZrAl₃(110)", "rev-vdW-DF2": -0.07, "r²SCAN+rVV10": -0.02, "optB88-vdW": -0.08, "RPBE": -0.32}, {"member": "γ-TiAl(110)", "rev-vdW-DF2": -0.04, "r²SCAN+rVV10": 0.03, "optB88-vdW": -0.06, "RPBE": -0.23}], "agreement": {"margin": 0.05, "all methods but RPBE": {"on_each_member's_sign": {"agree": 1, "disagree": 0, "too_close_to_tell": 3}, "on_each_pair's_order": {"agree": 3, "disagree": 1, "too_close_to_tell": 2}}, "all methods": {"on_each_member's_sign": {"agree": 0, "disagree": 0, "too_close_to_tell": 4}, "on_each_pair's_order": {"agree": 3, "disagree": 2, "too_close_to_tell": 1}}, "r²SCAN+rVV10 against rev-vdW-DF2": {"on_each_member's_sign": {"agree": 2, "disagree": 0, "too_close_to_tell": 2}, "on_each_pair's_order": {"agree": 3, "disagree": 0, "too_close_to_tell": 3}, "mean_difference": 0.0275, "mean_absolute_difference_as_percent_of_the_mean_size": 76.7, "mean_absolute_difference_in_changes_between_members_as_percent_of_their_mean_size": 65.7}, "optB88-vdW against rev-vdW-DF2": {"on_each_member's_sign": {"agree": 2, "disagree": 0, "too_close_to_tell": 2}, "on_each_pair's_order": {"agree": 3, "disagree": 0, "too_close_to_tell": 3}, "mean_difference": 0.01, "mean_absolute_difference_as_percent_of_the_mean_size": 27.9, "mean_absolute_difference_in_changes_between_members_as_percent_of_their_mean_size": 30.3}, "RPBE against rev-vdW-DF2": {"on_each_member's_sign": {"agree": 2, "disagree": 0, "too_close_to_tell": 2}, "on_each_pair's_order": {"agree": 3, "disagree": 0, "too_close_to_tell": 3}, "mean_difference": -0.175, "mean_absolute_difference_as_percent_of_the_mean_size": 162.8, "mean_absolute_difference_in_changes_between_members_as_percent_of_their_mean_size": 70.7}}}, {"quantity": "the barrier, as the rise from the reactants to the highest of them, the top and the products, in eV", "methods_and_checks": ["Plane-wave PAW DFT. rev-vdW-DF2 made the structures and vibrations, from starts that learned potentials proposed, and r²SCAN+rVV10, optB88-vdW and RPBE are single points on those structures. optB88-vdW is close kin to rev-vdW-DF2, so their agreement shows little, and RPBE has no dispersion, so it binds large fragments too weakly. A star marks what is adsorbed. Each fragment is alone in its cell on a clean face, where a film that grows is crowded and rough. Energies are electronic, with no zero-point energy unless they say so. Against 15 barriers of small molecules on Ru, Rh, Ir and NiAl, derived from measurements (three are those of functionals that match molecular beams, one of them RPBE), the mean absolute error was 0.41 eV (46% of the mean size) in rev-vdW-DF2, 0.50 (55%) in r²SCAN+rVV10, 0.35 (39%) in optB88-vdW and 0.16 (18%) in RPBE. On average rev-vdW-DF2 put the 7 from the gas 0.56 eV (77%) too low, the 5 splittings on the surface 0.29 eV (31%) too low and the 3 recombinations 0.28 eV (22%) too high. In rev-vdW-DF2, 29 differences between them of over 0.2 eV (0.87 on average) were 58% off, and 86% had the right sign. So rev-vdW-DF2 missed our pass mark (0.2 eV and 25%, with differences under 50% off and 85% right in sign). RPBE met it. Trends between faces are barely tested. No measured case had a halogen, a precursor or a large ligand, or was on Mo or a silicide. In all 26 whole reactions that were checked against tabulated enthalpies (of metal halides, carbonyls and RuO₄), all four methods put the way from the gaseous precursor to the film too far uphill, by a mean 1.6 to 1.9 eV a molecule (47% to 57% of the mean size). Their spread doesn't show this error, and how it's shared among the steps is unknown."], "members": [{"member": "Al₃Sc(111)", "rev-vdW-DF2": 0.51, "r²SCAN+rVV10": 0.47, "optB88-vdW": 0.56, "RPBE": 0.61}, {"member": "Al₃Ta(110)", "note": "In DFT a rough band between a minimum of the reactants and one of the products showed no saddle above both, so the top is the highest minimum on it.", "rev-vdW-DF2": 0.23, "r²SCAN+rVV10": 0.33, "optB88-vdW": 0.22, "RPBE": 0.04}, {"member": "D0₂₃-ZrAl₃(110)", "note": "On the lowest proposed path DFT found no saddle, and its start relaxed straight to the products.", "rev-vdW-DF2": 0.02, "r²SCAN+rVV10": 0.04, "optB88-vdW": 0.02, "RPBE": 0.0}, {"member": "γ-TiAl(110)", "note": "On the lowest proposed path DFT found no saddle, and its start relaxed straight to the products.", "rev-vdW-DF2": 0.0, "r²SCAN+rVV10": 0.03, "optB88-vdW": 0.0, "RPBE": 0.0}], "agreement": {"margin": 0.05, "all methods but RPBE": {"on_each_member's_sign": {"agree": 2, "disagree": 0, "too_close_to_tell": 2}, "on_each_pair's_order": {"agree": 5, "disagree": 0, "too_close_to_tell": 1}}, "all methods": {"on_each_member's_sign": {"agree": 1, "disagree": 0, "too_close_to_tell": 3}, "on_each_pair's_order": {"agree": 3, "disagree": 0, "too_close_to_tell": 3}}, "r²SCAN+rVV10 against rev-vdW-DF2": {"on_each_member's_sign": {"agree": 2, "disagree": 0, "too_close_to_tell": 2}, "on_each_pair's_order": {"agree": 5, "disagree": 0, "too_close_to_tell": 1}, "mean_difference": 0.0275, "mean_absolute_difference_as_percent_of_the_mean_size": 25.0, "mean_absolute_difference_in_changes_between_members_as_percent_of_their_mean_size": 24.7}, "optB88-vdW against rev-vdW-DF2": {"on_each_member's_sign": {"agree": 2, "disagree": 0, "too_close_to_tell": 2}, "on_each_pair's_order": {"agree": 5, "disagree": 0, "too_close_to_tell": 1}, "mean_difference": 0.01, "mean_absolute_difference_as_percent_of_the_mean_size": 7.9, "mean_absolute_difference_in_changes_between_members_as_percent_of_their_mean_size": 10.3}, "RPBE against rev-vdW-DF2": {"on_each_member's_sign": {"agree": 1, "disagree": 0, "too_close_to_tell": 3}, "on_each_pair's_order": {"agree": 3, "disagree": 0, "too_close_to_tell": 3}, "mean_difference": -0.0275, "mean_absolute_difference_as_percent_of_the_mean_size": 40.8, "mean_absolute_difference_in_changes_between_members_as_percent_of_their_mean_size": 51.1}}}]}